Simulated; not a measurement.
{"formula": "W2NI8", "space_group": "P-1", "property": "orbital make-up of the electronic states", "method": {"name": "r²SCAN+U+rVV10 (U = 3 eV on W), with Löwdin's projections of the states", "program": "our DFT code", "known_error": "In our tests on eleven compounds of Cr to Ni, VASP's U, which acts on other orbitals than our DFT code's, gave the d states 1 to 9 points more of the valence edge, in one made the lowest empty state another band's, and moved the d states' centre up by up to 0.4 eV and the anion's p down by up to 0.6 in the five where those were compared, while another choice of orbitals often changes a share by 10 to 60% of itself."}, "notes": ["Our DFT code projects the states on free atoms' orbitals, made orthogonal by Löwdin's method, and our own script averages over energy, so counts and shares are approximate.", "A shell's centre is the mean energy of the middle 80% of its filled states, over all its element's atoms, and its marks are the means around their 10% and 90% points. Its count includes its share of the bonds, so a formally empty shell has one too.", "What a shell has below the lowest energy that is counted, as in the 2s bands of N, O and F, is left out, so its count can be short.", "Energies are from the Fermi level, and states are counted down to −12 eV. A shell may have gaps between its marks, so its centre is a mean and needn't be a level. Weight in a distant band can pull a mark far out, and the centre too.", "The U lowers the filled states of the shell that it acts on and raises the empty ones, so these figures depend on its size.", "Densities of states are of both spins, and are converged to about 5%, except beside narrow peaks and in dips. Those at the Fermi level are averaged over about 0.1 eV, so beside a steep edge they take in its tail.", "The rest of the states lies in shells that aren't named, such as most elements' outer s, or in no orbital, as between the atoms. Most metals' empty p shells aren't projected on, so their neighbours' counts and shares take in part of that weight.", "These states are calculated without spin–orbit coupling, which would split I 5p and W 5d.", "The remaining notes are on the crystal's structure and ground state.", "The magnetic orders were compared without spin–orbit coupling, which is strong on W, and can change which is lowest.", "r²SCAN+U+rVV10 can choose the wrong magnetic order, or give one to a crystal that really has none."], "caution": "The crystal's structure or ground state is in some doubt; see the notes after the results.", "values": {"filled_shells": {"W 5d": {"electrons_per_atom": 4.2, "centre_eV": -3.22, "lower_mark_eV": -5.1, "upper_mark_eV": -0.9}, "N 2p": {"electrons_per_atom": 3.7, "centre_eV": -4.4, "lower_mark_eV": -5.8, "upper_mark_eV": -1.9}, "I 5p": {"electrons_per_atom": 5.1, "centre_eV": -2.04, "lower_mark_eV": -4.0, "upper_mark_eV": -0.5}}, "states_at_the_fermi_level_per_eV_per_atom": 0.24, "mean_states_per_eV_per_atom_in_ranges_from_the_fermi_level": {"−1.5 to 0 eV": 1.06, "−0.3 to 0 eV": 0.61, "0 to 0.3 eV": 0.27, "0 to 1.5 eV": 0.18}, "shares_at_the_fermi_level_percent": {"I 5p": 81, "W 5d": 17, "N 2p": 1, "the rest": 1}, "states_at_the_fermi_level_per_eV_per_atom_of_its_element": {"W 5d": 0.21, "N 2p": 0.025, "I 5p": 0.26}}, "structure": {"cell": {"a": 7.166, "b": 7.249, "c": 7.405, "alpha": 90.71, "beta": 97.7, "gamma": 97.56}, "sites": [["W", "2i", 0.041, 0.9119, 0.7777], ["N", "1a", 0, 0, 0], ["I", "2i", 0.1137, 0.7919, 0.409], ["I", "2i", 0.2009, 0.6142, 0.9044], ["I", "2i", 0.308, 0.2923, 0.2965], ["I", "2i", 0.3858, 0.1236, 0.8004]], "relaxed_in": "r²SCAN+U+rVV10 (U = 3 eV on W)", "starting_structure": "a guess, made by putting other elements into another crystal's structure, and relaxing or resizing it with learned potentials"}, "ground_state": {"method": "r²SCAN+U+rVV10", "program": "our DFT code", "energy_above_hull_meV_per_atom": 105, "magnetic_order": "ferromagnetic"}, "notes_on_the_results": {"notes": ["Within 1.5 eV of the Fermi level the density of states, per eV and atom and averaged over about 0.1 eV, is highest (1.39) at −0.55 eV. Within 1.5 eV of the Fermi level it is lowest (0.000) at the upper end of that range.", "The remaining notes are on the crystal's structure and ground state.", "The electrons with a U may settle in several states, and this is the lowest that a search found in this cell.", "A U works against bonds between atoms of Mo or W, and favours moments in their place. In this crystal, atoms of Mo or W have moments, and their polyhedra share edges or faces. Not all such neighbours really bond. But if these do, their moments, their couplings and the gap may be false, and a form with shorter bonds may be more stable.", "The crystal comes out as a metal with its U, which suits insulators: a U favours moments, and an order of charges or orbitals that would open a gap can be missed."]}, "run_times": {"this_property": ["Our DFT code, r²SCAN+U+rVV10 single point with density of states (11 atoms, 5×5×5 k-mesh, 810-point k-mesh for the density of states, spin-polarised): 2.2 min on 16 vCPUs (AMD EPYC)."]}}